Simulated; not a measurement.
{"formula": "BiZrNbO6", "space_group": "P-31c", "property": "effective masses", "method": {"name": "r²SCAN without spin–orbit coupling or phonons, as the bare bands' conductivity masses, averaged over each edge's carriers at 300 K", "program": "The DFT code and BoltzTraP2 26.3.1", "known_error": "Without spin–orbit coupling, masses in compounds of Tl, Pb, Bi, Po or At can be far off, and in our tests on two lead chalcogenides were about four times the measured ones or more."}, "notes": ["A carrier's mass is the harmonic mean over directions.", "The distance to the next band is the least at one k-point, among the states within 0.1 eV of the edge.", "Spin–orbit coupling on its heavy atoms can change the masses markedly.", "The remaining notes are on the crystal's structure and ground state.", "With spin–orbit coupling a gap in r²SCAN is usually too narrow, so it needn't be nearer the real one than the gap without."], "caution": "Some of these results are doubtful; see the notes after them.", "structure": {"cell": {"a": 5.42, "c": 9.764}, "sites": [["Bi", "2b", 0, 0, 0], ["Zr", "2c", "1/3", "2/3", 0.25], ["Nb", "2d", "2/3", "1/3", 0.25], ["O", "12i", 0.0141, 0.3699, 0.6389]], "relaxed_in": "r²SCAN", "starting_structure": "a calculated one from the Alexandria database"}, "values": {"electron_mass_mₑ": 0.9, "electron_masses_by_direction_mₑ": {"in the ab plane": 1.1, "along c": 0.65}, "electron_density_of_states_mass_mₑ": 2.1, "effective_density_of_conduction_states_at_300_K_per_cm3": 7.4e+19, "conduction_bottom_at": "M", "distance_to_the_next_conduction_band_eV": 0.34, "hole_mass_mₑ": 0.6, "hole_masses_by_direction_mₑ": {"in the ab plane": 0.57, "along c": 0.65}, "hole_density_of_states_mass_mₑ": 0.58, "effective_density_of_valence_states_at_300_K_per_cm3": 1.1e+19, "valence_top_at": "Γ", "distance_to_the_next_valence_band_eV": 1.1}, "ground_state": {"method": "r²SCAN", "program": "dft", "energy_above_hull_meV_per_atom": 77, "magnetic_order": "none"}, "notes_on_the_results": {"notes": ["With spin–orbit coupling the conduction bottom is at H, so the electrons' masses may differ from these.", "The remaining notes are on the crystal's structure and ground state.", "Without spin–orbit coupling, a wide gap in r²SCAN of an oxide of Bi is typically within about 10% of the measured edge of absorption."]}, "run_times": {"this_property": ["r²SCAN single point with band energies (18 atoms, 48 k-points, bands at 40 k-points): 19 s on 4 vCPUs (AMD EPYC).", "r²SCAN single point with band energies, 4 runs (18 atoms, 48 k-points): from 10 s (bands at 120 k-points) to 29 s (bands at 320 k-points) on 16 vCPUs (AMD EPYC), summing to 70 s.", "BoltzTraP2, band interpolation and Boltzmann transport (18 atoms, 3 bands, 311 irreducible k-points): 6 s on 4 vCPUs (AMD EPYC).", "Together these used 20 vCPU-minutes."]}}